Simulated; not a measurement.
{"formula": "K4Mg3H10", "space_group": "I4/mmm", "property": "orbital make-up of the electronic states", "method": {"name": "r²SCAN, with Löwdin's projections of the states", "program": "our DFT code", "known_error": "In our tests on 61 crystals, our DFT code and VASP agreed within 0.05 eV on a centre and 1 point on a share nine times in ten, but another choice of orbitals often changes a share by 10 to 60% of itself, and typically moves a centre by 0.1 eV, or by 0.3 for an early metal's d and 0.7 for a metal's p."}, "notes": ["Our DFT code projects the states on free atoms' orbitals, made orthogonal by Löwdin's method, and our own script averages over energy, so counts and shares are approximate.", "A shell's centre is the mean energy of the middle 80% of its filled states, over all its element's atoms, and its marks are the means around their 10% and 90% points. Its count includes its share of the bonds, so a formally empty shell has one too.", "Energies are from the valence-band top, and states are counted down to −12 eV, or −17 for K 3p. A shell may have gaps between its marks, so its centre is a mean and needn't be a level. Weight in a distant band can pull a mark far out, and the centre too.", "The shares of the highest filled and the lowest empty state are means over any states that are degenerate with them. Those within 0.3 eV can differ, since a flatter band nearby can outweigh that state.", "The remaining notes are on the crystal's structure and ground state.", "The gap in r²SCAN is typically 20 to 30% too narrow, by our tests."], "caution": "Some of these results are doubtful; see the notes after them.", "structure": {"cell": {"a": 3.999, "c": 29.49}, "sites": [["K", "4e", 0, 0, 0.2987], ["K", "4e", 0, 0, 0.4326], ["Mg", "2a", 0, 0, 0], ["Mg", "4e", 0, 0, 0.1356], ["H", "4c", 0, 0.5, 0], ["H", "4e", 0, 0, 0.0677], ["H", "4e", 0, 0, 0.2032], ["H", "8g", 0, 0.5, 0.1352]], "relaxed_in": "r²SCAN", "starting_structure": "a calculated one from the Alexandria database"}, "values": {"filled_shells": {"K 3p": {"electrons_per_atom": 6.0, "centre_eV": -12.87, "lower_mark_eV": -13.2, "upper_mark_eV": -12.6}, "H 1s": {"electrons_per_atom": 1.6, "centre_eV": -1.66, "lower_mark_eV": -3.6, "upper_mark_eV": -0.5}}, "shares_within_0.3_eV_of_the_valence_band_top_percent": {"H 1s": 96, "the rest": 4}, "shares_within_0.3_eV_of_the_conduction_band_bottom_percent": {"H 1s": 8, "the rest": 92}, "shares_of_the_highest_filled_state_percent": {"H 1s": 98, "the rest": 2}, "shares_of_the_lowest_empty_state_percent": {"H 1s": 7, "the rest": 93}}, "ground_state": {"method": "r²SCAN", "program": "our DFT code", "energy_above_hull_meV_per_atom": 0, "magnetic_order": "none"}, "notes_on_the_results": {"notes": ["The highest energy at which K 3p holds most of the states is −12.56 eV, and the next band begins 7.30 eV above that.", "The rest of the states lies in shells that aren't named, such as most elements' outer s, or in no orbital, as between the atoms. At the conduction-band bottom it is so large that the named shells are a poor description. Most metals' empty p shells aren't projected on, so their neighbours' counts and shares take in part of that weight."]}, "run_times": {"this_property": ["Our DFT code, r²SCAN single point with density of states (17 atoms, 7×7×7 k-mesh, 14×14×14 k-mesh for the density of states): 12 s on 16 vCPUs (AMD EPYC)."]}}